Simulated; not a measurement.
{"formula": "Ca3Ni3Ga", "space_group": "Cmcm", "property": "electric field gradients and quadrupole couplings", "method": {"name": "r²SCAN", "program": "our DFT code", "known_error": "In our tests on 74 crystals, 83 quadrupole couplings of various elements lay typically 10% from the measured ones, and within 25% four times in five, though small ones can be far off."}, "notes": ["The gradients are for atoms at rest. Vzz is the tensor's principal value of largest size. A coupling is the size of eQVzz/h, for the isotope's tabulated quadrupole moment Q (Stone, IAEA, INDC(NDS)-0833, 2021). A site's number counts its element's sites in the structure's order."], "caution": "Some of these results are doubtful; see the notes after them.", "values": {"sites": {"Ca1": {"Vzz_1e21_V_per_m2": 1.6, "asymmetry": 0.55, "isotope": "43Ca", "quadrupole_coupling_size_MHz": 1.58, "highest_NQR_line_MHz": 0.328}, "Ca2": {"Vzz_1e21_V_per_m2": 2.92, "asymmetry": 0.84, "isotope": "43Ca", "quadrupole_coupling_size_MHz": 2.88, "highest_NQR_line_MHz": 0.571}, "Ni1": {"Vzz_1e21_V_per_m2": -1.8, "asymmetry": 0.34, "isotope": "61Ni", "quadrupole_coupling_size_MHz": 7.05, "highest_NQR_line_MHz": 3.59}, "Ni2": {"Vzz_1e21_V_per_m2": -2.72, "asymmetry": 0.73, "isotope": "61Ni", "quadrupole_coupling_size_MHz": 10.7, "highest_NQR_line_MHz": 5.78}, "Ga": {"Vzz_1e21_V_per_m2": 9.43, "asymmetry": 0.56, "Vzz_axis": "at 90° to its shortest bond (to Ni)", "isotope": "69Ga", "quadrupole_coupling_size_MHz": 39.0, "highest_NQR_line_MHz": 20.5}}}, "structure": {"cell": {"a": 4.108, "b": 10.451, "c": 12.929}, "sites": [["Ca", "4c", 0, 0.0097, 0.25], ["Ca", "8f", 0, 0.276, 0.6061], ["Ni", "4c", 0, 0.3284, 0.25], ["Ni", "8f", 0, 0.4352, 0.0856], ["Ga", "4a", 0, 0, 0]], "relaxed_in": "r²SCAN", "starting_structure": "a calculated one from the Alexandria database"}, "ground_state": {"method": "r²SCAN", "program": "our DFT code", "energy_above_hull_meV_per_atom": 16, "magnetic_order": "none"}, "notes_on_the_results": {"notes": ["By Löwdin's projections, Ga's p orbital along the axis of Vzz holds 0.88 electrons, and the two across it 0.92 each on average. These counts move charge from anions to cations, so they compare only between sites with like neighbours, and to about 0.03 electron. In our tests an imbalance of under 0.2 electron followed the gradient poorly.", "The gradient at Ni1 and Ni2 is less sure than the known error says. In our repeats of gradients over 0.3 × 10²¹ V/m² that passed our other checks, our DFT code's and VASP's sizes differed by over a quarter at 17 of 48 sites of Ni and 12 of 44 of Ir, against 4% of all others.", "At Ca1, Ca2, Ni1 and Ni2, a coarser mesh of k-points may change the gradient by up to a quarter, or by 0.04 × 10²¹ V/m² where it is small.", "Where the asymmetry is near 1, Vzz's sign and axis say little."]}, "run_times": {"this_property": ["Our DFT code, r²SCAN single point with electric field gradients, 2 runs (14 atoms): 19 s (324 k-points) and 27 s (648 k-points) on 16 vCPUs (AMD EPYC).", "Our DFT code, r²SCAN single point (14 atoms, 324 k-points): 25 s on 16 vCPUs (AMD EPYC).", "Together these used 19 vCPU-minutes."]}}